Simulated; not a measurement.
{"formula": "Bi2MoO6", "space_group": "Pbca", "property": "orbital make-up of the electronic states", "method": {"name": "r²SCAN, with Löwdin's projections of the states", "program": "our DFT code", "known_error": "In our tests on 61 crystals, our DFT code and VASP agreed within 0.05 eV on a centre and 1 point on a share nine times in ten, but another choice of orbitals often changes a share by 10 to 60% of itself, and typically moves a centre by 0.1 eV, or by 0.3 for an early metal's d and 0.7 for a metal's p."}, "notes": ["Our DFT code projects the states on free atoms' orbitals, made orthogonal by Löwdin's method, and our own script averages over energy, so counts and shares are approximate.", "A shell's centre is the mean energy of the middle 80% of its filled states, over all its element's atoms, and its marks are the means around their 10% and 90% points. Its count includes its share of the bonds, so a formally empty shell has one too.", "What a shell has below the lowest energy that is counted, as in the 2s bands of N, O and F, is left out, so its count can be short.", "Energies are from the valence-band top, and states are counted down to −12 eV, or −17 for Bi 6s. A shell may have gaps between its marks, so its centre is a mean and needn't be a level. Weight in a distant band can pull a mark far out, and the centre too.", "The shares of the highest filled and the lowest empty state are means over any states that are degenerate with them. Those within 0.3 eV can differ, since a flatter band nearby can outweigh that state.", "The rest of the states lies in shells that aren't named, such as most elements' outer s, or in no orbital, as between the atoms. Most metals' empty p shells aren't projected on, so their neighbours' counts and shares take in part of that weight.", "These states are calculated without spin–orbit coupling, which would split Bi 6p.", "The remaining notes are on the crystal's structure and ground state.", "A real form can lie above another if it is made at high pressure or temperature. DFT can also misrank two forms, as r²SCAN puts rutile above anatase, and hcp Co above bcc."], "caution": "The crystal's structure or ground state is in some doubt; see the notes after the results.", "structure": {"cell": {"a": 5.352, "b": 16.7, "c": 5.354}, "sites": [["Bi", "8c", 0.033, 0.1725, 0.4792], ["Mo", "4a", 0, 0, 0], ["O", "8c", 0.0112, 0.61, 0.4302], ["O", "8c", 0.2143, 0.5166, 0.7861], ["O", "8c", 0.2284, 0.7502, 0.7439]], "relaxed_in": "r²SCAN", "starting_structure": "a calculated one from the Materials Project"}, "values": {"filled_shells": {"Bi 6s": {"electrons_per_atom": 1.8, "centre_eV": -7.94, "lower_mark_eV": -9.8, "upper_mark_eV": -0.9}, "Bi 6p": {"electrons_per_atom": 1.3, "centre_eV": -3.32, "lower_mark_eV": -5.2, "upper_mark_eV": -1.1}, "Mo 4d": {"electrons_per_atom": 3.3, "centre_eV": -4.36, "lower_mark_eV": -6.2, "upper_mark_eV": -2.3}, "O 2p": {"electrons_per_atom": 4.9, "centre_eV": -2.47, "lower_mark_eV": -5.4, "upper_mark_eV": -0.6}}, "shares_within_0.3_eV_of_the_valence_band_top_percent": {"O 2p": 81, "Bi 6s": 11, "Bi 6p": 5, "Mo 4d": 1, "the rest": 2}, "shares_within_0.3_eV_of_the_conduction_band_bottom_percent": {"Mo 4d": 81, "O 2p": 17, "Bi 6p": 1, "the rest": 1}, "shares_of_the_highest_filled_state_percent": {"O 2p": 84, "Bi 6s": 11, "Bi 6p": 3, "Mo 4d": 1, "the rest": 1}, "shares_of_the_lowest_empty_state_percent": {"Mo 4d": 84, "O 2p": 13, "Bi 6p": 2, "the rest": 1}}, "ground_state": {"method": "r²SCAN", "program": "our DFT code", "energy_above_hull_meV_per_atom": 57, "magnetic_order": "none"}, "notes_on_the_results": {"notes": ["The remaining notes are on the crystal's structure and ground state.", "The crystal lies 57 meV per atom above another structure of this formula, a measured one (COD 9011351) in space group Pca2_1.", "The ground state's band edges weren't searched for again with spin–orbit coupling, so its gap with that may be too wide.", "In r²SCAN, a gap as narrow as this crystal's is often half the real one, or less."]}, "run_times": {"this_property": ["Our DFT code, r²SCAN single point with density of states (36 atoms, 108 k-points, 484-point k-mesh for the density of states): 95 s on 16 vCPUs (AMD EPYC)."]}}